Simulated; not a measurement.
{"formula": "AsSeS", "space_group": "P2_1", "property": "refractive index and optical absorption", "method": {"name": "r²SCAN+rVV10 by independent particles, moved to HSE06's gap, without excitons, local fields, phonons or spin–orbit coupling", "program": "dft", "known_error": "In our tests on 54 crystals with direct gaps over 1.2 eV, it missed the refractive index measured below the gap by 3% on average, while Abbe numbers were about a quarter too high, and absorption near the edge was often only half the measured."}, "notes": ["Local fields would lower the index and the absorption most for light polarised perpendicular to its chains.", "The onsets share the error of HSE06's gap. In our tests on 150 semiconductors to which it gave 1 to 4 eV, HSE06 missed the measured gap by 0.3 eV on average, and was up to about 1 eV too narrow in ionic ones.", "Coordinates of k are in the reciprocal axes of the conventional cell.", "The remaining notes are on the crystal's structure and ground state.", "The gap in r²SCAN+rVV10 is typically 20 to 30% too narrow, by our tests."], "caution": "Some of these results are doubtful; see the notes after them.", "values": {"refractive_index_at_long_wavelengths": 2.7, "electronic_permittivity": 7.28, "refractive_index_at_589_nm": 3.08, "refractive_index_at_589_nm_by_polarisation": {"along b": 2.88, "at 42° from c": 3.08, "at 29° from a": 3.26}, "birefringence_at_long_wavelengths": 0.207, "birefringence_at_589_nm": 0.382, "abbe_number": null, "onset_of_direct_absorption_at_1_per_μm_eV": 2.28, "onset_above_band_gap_eV": 0.33, "onset_of_direct_absorption_at_10_per_μm_eV": 2.49, "direct_absorption_at_589_nm_per_μm": 0, "efficiency_of_an_ideal_solar_cell_0.5_μm_thick_by_direct_absorption_percent": 14.2}, "structure": {"cell": {"a": 6.556, "b": 7.584, "c": 6.626, "beta": 103.28}, "sites": [["As", "2a", 0.2211, 0, 0.3052], ["As", "2a", 0.2375, 0.5078, 0.1132], ["Se", "2a", 0.1043, 0.4035, 0.6061], ["Se", "2a", 0.3041, 0.6287, 0.7955], ["S", "2a", 0.1144, 0.0592, 0.9633], ["S", "2a", 0.3796, 0.7331, 0.324]], "relaxed_in": "r²SCAN+rVV10", "starting_structure": "a calculated one from the Alexandria database"}, "ground_state": {"method": "r²SCAN+rVV10", "program": "dft", "energy_above_hull_meV_per_atom": 82, "magnetic_order": "none"}, "notes_on_the_results": {"notes": ["Every transition is moved up by 0.60 eV, which makes the least direct gap 2.23 eV, as in HSE06. The band gap in HSE06 is 1.96 eV, and without phonons nothing is absorbed between the two.", "The transition across r²SCAN+rVV10's least direct gap, at a point near k = (0.03, 0.3, 0.06), is weak: its Kane energy 2|p|²/m is 0.06 eV, as a mean over polarisations. The first transition at that point whose mean Kane energy is 1 eV or more lies 1.26 eV higher.", "The polarisations' onsets lie close together: their spread, from where one reaches 1 per μm to where all do, is 0.06 eV.", "Up to 9 eV, the mean ε₂, smoothed, has a peak of 9.3 at 5.3 eV.", "The mean index rises by 0.4191 from 656 to 486 nm, for an Abbe number of 5.0, which doesn't count, since the crystal absorbs at or near those wavelengths.", "Sunlight (AM1.5G) offers 15.6 mA/cm² above the band gap of 1.96 eV, of which a film 500 nm thick on a mirror, with no reflection at its front, absorbs 9.4 by direct transitions. With only the radiative loss of a perfect absorber with that gap, a film's efficiency would be 14.2%.", "Spin–orbit coupling, which is left out, narrows the band gap by 0.05 eV, and may move the onsets by as much.", "The remaining notes are on the crystal's structure and ground state.", "The crystal's relaxation moved far from the starting structure."]}, "run_times": {"this_property": ["HSE06 single point with band energies (12 atoms, 48 k-points, bands at 3 k-points): 48 s on 16 vCPUs (AMD EPYC).", "r²SCAN+rVV10 single point with independent-particle optics, 2 runs (12 atoms, 60 k-points): 42 s (1 k-point for the optics, 22 empty bands) and 6.5 min (58 empty bands) on 4 vCPUs (AMD EPYC).", "Together these used 42 vCPU-minutes."]}}